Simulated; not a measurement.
{"material": "amorphous SiO₂/largely crystalline HfO₂ with an oxide layer of 50% Ga and 50% Sn, at 3.6×10¹⁴ cations/cm²", "family": "thinner and thicker dipole layers between amorphous silica and largely crystalline hafnia", "design": {"dopant": "Sn", "codopant": "Ga", "share": 50, "cations": 4}, "added_cations_1e14_per_cm2": {"Ga": 1.81, "Sn": 1.81}, "method": "Learned potentials made this structure. NEP89 quenched the two films, and PET-MAD relaxed them, and then, with every mass set to 25 u, melted the middle of the stack at 5000 K, held it at 3200 K for 4.5 ps, cooled it to 1400 K in 9 ps and then to 100 K, and relaxed it. r²SCAN at 500 eV (PAW, Γ point, dipole correction) then relaxed it for up to 12 steps, towards 0.12 eV/Å. Atoms tagged 0 stayed where the potentials put them, and those tagged 2 moved as one body. The undoped stacks' and crystalline oxides' values were calculated beforehand in the DFT code, with the same PAW files. A threshold shift is the vacuum step of a blank, which is the same stack with a layer of HfO₂, less this stack's. The blank's layer has as many cations as this one. What HSE06 adds to the blank is taken from a blank with eight. No cell was tested for whether bonds still join the silica to the hafnia.", "check_against_measurements": "At this dose the method failed its check. With La, Al and Y, mean shifts from the blank were 0.165 V off, where predicting no shift gives 0.166, though the three came out in the measured order. From the stack with no layer, which wasn't the check's zero, they were 0.05 V off. The measured values were interpolated or scaled from other doses, and the other elements and quantities are unchecked at this one. No measured shift was compared for Ga. No measured shift was compared for Sn.", "limits": "There is no silicon channel, gate metal or fixed charge, and the layer was put at the interface by hand. The potentials have no explicit long-range electrostatics. PET-MAD's energies favour large dipoles more than r²SCAN's do, so it probably exaggerates differences between layers. The slab's free faces can set its gap. The melt's height is fixed by an assumed volume for each oxide, which the added thickness mostly repeats.", "note": "This is one small glass. Its step scatters from glass to glass by 0.6 to 1.2 V, depending on the layer, so only the mean of many is a prediction. A state's shares are as the DFT code divides it among the atoms, and another division would give other shares.", "zero_of_the_shifts": "The blank only adds HfO₂ to HfO₂, which should shift nothing, yet its vacuum step lies 0.21 ± 0.05 V from that of the stack with no layer, for an unknown cause. So the zero of these shifts is unsure by about that much, and those from the blank were mostly more negative than the measured ones.", "threshold_shift_of_all_cells_V": {"mean": 0.028, "standard_error": 0.079, "cells": 119, "mean_from_the_stack_with_no_layer": 0.277}, "r2SCAN": {"vacuum_step_hafnia_less_silica_eV": -0.409, "slab_gap_eV": 3.769, "highest_filled_state_shares": {"Si": 0.0, "O": 0.96, "Hf": 0.03, "Ga": 0.01, "Sn": 0.0}, "lowest_empty_state_shares": {"Si": 0.05, "O": 0.58, "Hf": 0.06, "Ga": 0.03, "Sn": 0.28}, "threshold_shift_V": -0.09, "largest_force_left_eV_per_angstrom": 0.054, "dopants": {"Ga": {"effective_coordination_number": 4.22, "oxygen_bond_angstrom": 1.881, "share_of_its_oxygens_on_Si": 0.78, "share_of_its_oxygens_on_Hf": 0.56}, "Sn": {"effective_coordination_number": 4.23, "oxygen_bond_angstrom": 1.95, "share_of_its_oxygens_on_Si": 0.67, "share_of_its_oxygens_on_Hf": 0.33}}, "Si_O_Si_bridges": 37, "oxygens_on_one_Si": 23, "O_O_bonds": 0}, "structure_from_the_learned_potentials": {"cell_angstrom": [10.5, 10.5, 29.0], "elements": "Si O O Si Si Si Si O O Si Si O Si O O O O O O Si O O Si O O O O Si O Si O Si O O O O O O Si O O O Si O Si O Si Si O Si O Si Si O O Si O O O O O O O Si O Si O O O O O O O O O O Hf O O O O O O Hf Hf O Hf Hf Hf Hf O Hf O O Hf Hf Hf O O O O O O Hf Hf O O O O O O O Hf O O Hf O O O O O Hf O Hf O O O O O O O Hf O Hf O Hf Hf O O O Hf O Hf Hf O Ga Sn O Sn O O Ga O O O", "tags": "11100111110010101000110110011010100010101011100001110010100110110111010111121121121111111211121121112122112111212211122121112212122112112111221111111111111", "positions_angstrom": [[10.377, 7.75, 14.89], [4.043, 3.899, 10.976], [6.726, 8.625, 12.071], [3.596, 3.694, 6.741], [5.059, 10.08, 8.561], [7.713, 3.262, 12.625], [0.137, 4.504, 18.012], [9.547, 6.801, 15.965], [1.0, 3.745, 14.008], [7.893, 6.381, 16.048], [6.963, 6.134, 8.328], [6.933, 4.547, 8.619], [0.32, 9.856, 11.031], [4.485, 0.013, 5.35], [5.693, 2.851, 15.942], [4.47, 0.942, 7.864], [1.527, 7.934, 14.917], [0.477, 1.61, 8.008], [4.698, 9.013, 7.413], [1.615, 8.083, 7.2], [3.873, 5.574, 18.966], [10.233, 5.846, 9.455], [4.222, 6.594, 6.694], [0.472, 4.661, 11.618], [7.665, 3.554, 11.019], [10.227, 4.294, 7.35], [6.672, 10.283, 8.727], [3.818, 0.874, 13.84], [3.734, 0.423, 12.306], [5.058, 1.201, 6.347], [1.095, 0.862, 16.97], [3.952, 9.093, 5.949], [9.973, 10.498, 9.814], [4.401, 7.62, 5.413], [2.312, 8.982, 5.99], [0.42, 6.954, 7.127], [2.964, 6.112, 16.766], [8.428, 6.353, 7.626], [4.189, 2.952, 9.689], [5.656, 6.439, 7.436], [2.21, 6.127, 10.209], [4.059, 3.789, 8.288], [3.285, 0.276, 10.762], [3.197, 1.704, 10.016], [7.122, 3.198, 9.528], [4.502, 2.638, 5.897], [7.608, 0.792, 7.828], [0.862, 3.185, 7.825], [8.03, 2.126, 8.7], [6.768, 7.187, 11.251], [9.518, 8.594, 13.772], [0.975, 5.082, 10.151], [9.959, 5.845, 7.866], [2.048, 3.235, 6.725], [10.496, 0.248, 12.341], [10.395, 0.1, 8.261], [6.816, 7.126, 9.627], [1.39, 3.783, 9.252], [3.802, 5.15, 6.092], [4.365, 9.829, 9.986], [9.099, 4.51, 18.58], [8.996, 0.065, 7.399], [4.06, 2.487, 13.934], [5.196, 3.522, 14.524], [0.916, 9.347, 8.0], [10.49, 4.654, 13.159], [5.718, 2.425, 9.734], [2.761, 5.856, 13.096], [6.688, 1.162, 6.512], [2.43, 0.578, 14.689], [2.917, 7.122, 7.608], [4.457, 4.851, 15.138], [4.085, 0.217, 19.631], [2.883, 2.742, 16.668], [7.324, 10.273, 17.473], [6.825, 0.263, 23.65], [3.231, 6.608, 14.796], [8.079, 1.957, 16.401], [8.754, 6.039, 22.01], [0.26, 3.788, 16.596], [3.905, 2.876, 19.033], [10.019, 3.999, 21.268], [7.822, 4.809, 15.978], [5.831, 9.916, 18.793], [4.078, 4.338, 17.299], [9.537, 9.691, 18.725], [2.967, 1.037, 17.987], [5.879, 6.628, 18.829], [0.214, 2.314, 20.238], [5.352, 5.839, 22.519], [9.202, 7.405, 19.873], [5.696, 2.303, 20.635], [7.552, 10.123, 14.757], [3.665, 9.43, 22.478], [2.834, 7.603, 18.341], [10.425, 5.921, 20.703], [7.691, 7.617, 21.303], [6.568, 2.337, 18.855], [4.44, 8.023, 14.416], [5.394, 6.49, 11.754], [6.737, 4.84, 23.493], [1.194, 3.816, 19.08], [0.457, 7.54, 21.773], [5.585, 9.882, 22.459], [6.218, 8.729, 13.979], [6.711, 8.359, 19.71], [7.498, 2.706, 21.56], [6.324, 6.051, 20.712], [5.14, 0.129, 14.446], [3.608, 7.818, 20.163], [2.076, 2.502, 21.394], [2.713, 9.377, 17.272], [2.829, 0.574, 21.222], [6.15, 7.91, 22.63], [1.049, 8.255, 19.106], [9.792, 7.804, 17.96], [4.902, 8.153, 17.964], [6.47, 0.295, 20.842], [4.71, 4.126, 21.496], [4.846, 0.499, 17.24], [3.598, 6.57, 23.021], [2.989, 4.1, 20.439], [6.34, 3.76, 13.404], [9.436, 0.601, 17.235], [8.633, 9.296, 21.921], [9.977, 0.831, 21.365], [0.015, 8.286, 11.14], [8.989, 2.426, 23.599], [0.498, 6.085, 18.252], [1.925, 5.665, 20.987], [4.545, 1.316, 22.046], [1.213, 2.442, 15.479], [7.698, 6.997, 17.581], [8.267, 0.955, 22.48], [5.986, 4.84, 17.815], [10.319, 9.298, 20.657], [8.391, 4.082, 22.694], [9.546, 1.943, 18.638], [1.613, 0.919, 19.515], [7.099, 7.24, 14.946], [2.548, 7.698, 21.777], [1.543, 9.629, 21.526], [7.623, 3.528, 17.586], [6.375, 0.877, 16.023], [10.402, 6.286, 13.613], [1.617, 9.766, 15.874], [9.075, 0.33, 13.65], [1.893, 10.014, 10.715], [3.669, 5.72, 11.41], [8.998, 4.035, 13.241], [10.126, 1.125, 15.105], [9.539, 7.37, 12.284], [8.09, 6.455, 11.818], [10.325, 9.054, 16.212], [7.829, 1.673, 12.908]]}, "structure_after_r2SCAN": {"cell_angstrom": [10.5, 10.5, 29.0], "elements": "Si O O Si Si Si Si O O Si Si O Si O O O O O O Si O O Si O O O O Si O Si O Si O O O O O O Si O O O Si O Si O Si Si O Si O Si Si O O Si O O O O O O O Si O Si O O O O O O O O O O Hf O O O O O O Hf Hf O Hf Hf Hf Hf O Hf O O Hf Hf Hf O O O O O O Hf Hf O O O O O O O Hf O O Hf O O O O O Hf O Hf O O O O O O O Hf O Hf O Hf Hf O O O Hf O Hf Hf O Ga Sn O Sn O O Ga O O O", "tags": "11100111110010101000110110011010100010101011100001110010100110110111010111121121121111111211121121112122112111212211122121112212122112112111221111111111111", "positions_angstrom": [[10.52, 7.756, 14.914], [4.038, 3.943, 10.964], [6.812, 8.6, 12.088], [3.596, 3.694, 6.741], [5.059, 10.08, 8.561], [7.82, 3.257, 12.622], [0.318, 4.453, 18.045], [9.707, 6.782, 15.981], [1.093, 3.735, 14.03], [8.064, 6.353, 16.071], [6.963, 6.134, 8.328], [6.933, 4.547, 8.619], [0.354, 9.862, 11.026], [4.485, 0.013, 5.35], [5.836, 2.804, 15.898], [4.47, 0.942, 7.864], [1.674, 7.897, 14.934], [0.477, 1.61, 8.008], [4.698, 9.013, 7.413], [1.615, 8.083, 7.2], [4.063, 5.525, 18.986], [10.256, 5.842, 9.454], [4.222, 6.594, 6.694], [0.576, 4.67, 11.627], [7.75, 3.526, 11.01], [10.227, 4.294, 7.35], [6.672, 10.283, 8.727], [3.949, 0.824, 13.845], [3.796, 0.349, 12.322], [5.058, 1.201, 6.347], [1.274, 0.831, 16.993], [3.952, 9.093, 5.949], [9.99, 10.501, 9.816], [4.401, 7.62, 5.413], [2.312, 8.982, 5.99], [0.42, 6.954, 7.127], [3.149, 6.077, 16.784], [8.428, 6.353, 7.626], [4.205, 2.969, 9.702], [5.656, 6.439, 7.436], [2.247, 6.149, 10.187], [4.059, 3.789, 8.288], [3.322, 0.269, 10.782], [3.24, 1.709, 10.062], [7.144, 3.205, 9.538], [4.502, 2.638, 5.897], [7.608, 0.792, 7.828], [0.862, 3.185, 7.825], [8.03, 2.126, 8.7], [6.834, 7.167, 11.258], [9.656, 8.603, 13.803], [1.012, 5.095, 10.144], [9.959, 5.845, 7.866], [2.048, 3.235, 6.725], [10.556, 0.269, 12.329], [10.395, 0.1, 8.261], [6.844, 7.118, 9.631], [1.39, 3.783, 9.252], [3.802, 5.15, 6.092], [4.384, 9.817, 9.988], [9.288, 4.483, 18.635], [8.996, 0.065, 7.399], [4.182, 2.441, 13.9], [5.311, 3.482, 14.496], [0.916, 9.347, 8.0], [10.596, 4.655, 13.17], [5.735, 2.452, 9.763], [2.836, 5.864, 13.11], [6.688, 1.162, 6.512], [2.581, 0.533, 14.718], [2.917, 7.122, 7.608], [4.568, 4.803, 15.116], [4.301, 0.185, 19.656], [3.046, 2.712, 16.659], [7.499, 10.238, 17.502], [7.042, 0.194, 23.678], [3.369, 6.578, 14.813], [8.233, 1.922, 16.458], [8.972, 5.971, 22.038], [0.4, 3.705, 16.642], [4.063, 2.834, 19.02], [10.236, 3.93, 21.296], [8.007, 4.778, 15.993], [6.015, 9.837, 18.818], [4.251, 4.298, 17.299], [9.74, 9.63, 18.756], [3.159, 1.021, 18.011], [6.052, 6.563, 18.872], [0.431, 2.251, 20.286], [5.57, 5.771, 22.547], [9.409, 7.332, 19.9], [5.92, 2.245, 20.682], [7.687, 10.1, 14.785], [3.883, 9.362, 22.506], [3.026, 7.55, 18.363], [10.637, 5.858, 20.741], [7.909, 7.549, 21.332], [6.754, 2.358, 18.891], [4.596, 7.969, 14.431], [5.452, 6.473, 11.747], [6.955, 4.772, 23.521], [1.378, 3.781, 19.115], [0.675, 7.472, 21.802], [5.802, 9.813, 22.487], [6.36, 8.7, 14.005], [6.897, 8.292, 19.75], [7.716, 2.637, 21.588], [6.539, 5.975, 20.734], [5.279, 0.098, 14.455], [3.823, 7.756, 20.185], [2.294, 2.434, 21.422], [2.89, 9.326, 17.303], [3.047, 0.506, 21.25], [6.368, 7.841, 22.658], [1.247, 8.178, 19.146], [9.97, 7.745, 17.989], [5.096, 8.101, 17.985], [6.688, 0.226, 20.87], [4.928, 4.058, 21.524], [5.023, 0.464, 17.27], [3.816, 6.502, 23.05], [3.204, 4.038, 20.469], [6.442, 3.764, 13.377], [9.602, 0.566, 17.294], [8.851, 9.228, 21.949], [10.195, 0.762, 21.393], [0.034, 8.298, 11.15], [9.207, 2.358, 23.627], [0.689, 6.036, 18.22], [2.143, 5.597, 21.015], [4.763, 1.248, 22.074], [1.368, 2.411, 15.486], [7.872, 6.946, 17.612], [8.485, 0.887, 22.508], [6.157, 4.801, 17.8], [10.539, 9.234, 20.69], [8.609, 4.013, 22.723], [9.746, 1.899, 18.687], [1.822, 0.863, 19.545], [7.267, 7.22, 14.973], [2.766, 7.63, 21.805], [1.761, 9.561, 21.554], [7.825, 3.516, 17.609], [6.531, 0.854, 16.051], [10.5, 6.283, 13.62], [1.78, 9.736, 15.923], [9.198, 0.334, 13.693], [1.924, 10.017, 10.701], [3.7, 5.765, 11.407], [9.1, 4.046, 13.218], [10.279, 1.094, 15.136], [9.597, 7.366, 12.32], [8.161, 6.44, 11.814], [10.493, 9.023, 16.238], [7.948, 1.679, 12.964]]}, "run_times": ["melt and quench of 2 cells with the learned potential PET-MAD, 64 runs (155 atoms): 1,915 to 4,981 s each on 4 vCPUs (AMD EPYC, Intel Xeon).", "r²SCAN relaxation, 128 runs (155 atoms): 108 to 999 s each on 16 vCPUs (AMD EPYC, Intel Xeon).", "HSE06 single point, 4 runs (155 atoms): 549 to 798 s each on 16 vCPUs (AMD EPYC, Intel Xeon)."]}